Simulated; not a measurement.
{"formula": "NiB2O4", "space_group": "C2/c", "property": "Bader charges", "method": {"name": "r²SCAN+U (U = 2.4 eV on Ni), with Bader's analysis of the density", "program": "our DFT code", "known_error": "In our tests on over 100 crystals, our DFT code's and VASP's mean charges of an element differed by 0.01 e in the median, and by about 0.3 e at most, in perchlorates, where our DFT code's match a calculation with all the electrons."}, "notes": ["Sites are numbered by element in the order of the structure's list, and are given only where an element's atoms differ by 0.05 e or more.", "A Bader charge is not an oxidation state: in a salt it's usually smaller, and in an alloy it also counts how the atoms share the space.", "Our own script averages the atoms' charges, and gives any maximum of the density on a bond between two like atoms of a non-metal or metalloid to those atoms.", "The remaining notes are on the crystal's structure and ground state.", "The measured crystal that matches it was made under high pressure, and may be only metastable at normal pressure.", "In our tests on oxides of divalent Mn or Ni, the gap in r²SCAN with a U was mostly too narrow, by up to 1.8 eV.", "r²SCAN+U can choose the wrong magnetic order, or give one to a crystal that really has none."], "values": {"mean_charges_e": {"Ni": 1.39, "B": 2.43, "O": -1.56}, "charges_of_unlike_sites_e": {"O1": -1.59, "O2": -1.53}, "mean_basin_volumes_Å3": {"Ni": 8.6, "B": 1.2, "O": 10.7}}, "structure": {"cell": {"a": 9.259, "b": 5.526, "c": 4.424, "beta": 108.32}, "sites": [["Ni", "4e", 0, 0.1528, 0.25], ["B", "8f", 0.1851, 0.3923, 0.872], ["O", "8f", 0.1372, 0.4096, 0.5299], ["O", "8f", 0.1443, 0.1498, 0.9806]], "relaxed_in": "r²SCAN+U (U = 2.4 eV on Ni)", "starting_structure": "a measured one from the Crystallography Open Database"}, "ground_state": {"method": "r²SCAN+U", "program": "our DFT code", "energy_above_hull_meV_per_atom": 0, "magnetic_order": "antiferromagnetic"}, "run_times": {"this_property": ["Our DFT code, r²SCAN+U single point with Bader charges (28 atoms, 216 k-points, spin-polarised): 28 s on 16 vCPUs (AMD EPYC)."]}}